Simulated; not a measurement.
{"material": "amorphous SiO₂/largely crystalline HfO₂ with an oxide layer of 75% Th and 25% Mo", "family": "dipole layers between amorphous silica and largely crystalline hafnia", "design": {"dopant": "Mo", "codopant": "Th", "share": 75}, "added_cations_1e14_per_cm2": {"Mo": 1.81, "Th": 5.44}, "method": "Learned potentials made this structure. NEP89 quenched the two films, and PET-MAD relaxed them, and then, with every mass set to 25 u, melted the middle of the stack at 5000 K, held it at 3200 K for 4.5 ps, cooled it to 1400 K in 9 ps and then to 100 K, and relaxed it. r²SCAN at 500 eV (PAW, Γ point, dipole correction) then relaxed it for up to 12 steps, towards 0.12 eV/Å. Atoms tagged 0 stayed where the potentials put them, and those tagged 2 moved as one body. The undoped stacks' and crystalline oxides' values were calculated beforehand in the DFT code, with the same PAW files. A threshold shift is the vacuum step of a blank, which is the same stack with a layer of HfO₂, less this stack's.", "check_against_measurements": "This method missed its check: for six elements, differences between mean shifts were 0.32 V off, where 0.25 was allowed and predicting no change gives 0.44. That supports a large change's direction, and not its size. The other quantities are unchecked. No measured shift was compared for Mo. No measured shift was compared for Th.", "limits": "There is no silicon channel, gate metal or fixed charge, and the layer was put at the interface by hand. The potentials have no explicit long-range electrostatics. PET-MAD's energies favour large dipoles more than r²SCAN's do, so it probably exaggerates differences between layers. The slab's free faces can set its gap. The melt's height is fixed by an assumed volume for each oxide, which the added thickness mostly repeats.", "note": "This is one small glass. Its step scatters from glass to glass by 0.6 to 1.2 V, depending on the layer, so only the mean of many is a prediction. A state's shares are as the DFT code divides it among the atoms, and another division would give other shares.", "zero_of_the_shifts": "The blank only adds HfO₂ to HfO₂, which should shift nothing, yet its vacuum step lies 0.26 ± 0.05 V from that of the stack with no layer, for an unknown cause. So the zero of these shifts is unsure by about that much, and those from the blank were mostly more negative than the measured ones.", "threshold_shift_of_all_cells_V": {"mean": -0.302, "standard_error": 0.068, "cells": 125, "mean_from_the_stack_with_no_layer": -0.033}, "r2SCAN": {"vacuum_step_hafnia_less_silica_eV": -0.998, "slab_gap_eV": 2.035, "highest_filled_state_shares": {"O": 0.95, "Si": 0.0, "Hf": 0.04, "Th": 0.01, "Mo": 0.0}, "lowest_empty_state_shares": {"O": 0.37, "Si": 0.01, "Hf": 0.02, "Th": 0.02, "Mo": 0.59}, "threshold_shift_V": -0.424, "largest_force_left_eV_per_angstrom": 0.786, "dopants": {"Mo": {"effective_coordination_number": 3.97, "oxygen_bond_angstrom": 1.784, "share_of_its_oxygens_on_Si": 0.33, "share_of_its_oxygens_on_Hf": 0.44}, "Th": {"effective_coordination_number": 5.38, "oxygen_bond_angstrom": 2.31, "share_of_its_oxygens_on_Si": 0.33, "share_of_its_oxygens_on_Hf": 0.67}}, "Si_O_Si_bridges": 41, "oxygens_on_one_Si": 14, "O_O_bonds": 0}, "structure_from_the_learned_potentials": {"cell_angstrom": [10.5, 10.5, 30.0], "elements": "O O Si O O O O O O Si Si O Si Si Si O O O Si O O O Si O O O Si Si O O Si O O O Si O Si O O Si O O O O O Si O Si O Si Si O O Si Si Si O O O O O Si O O O O Si Si O O O O Hf Hf O Hf O O Hf O Hf O O Hf Hf O Hf O Hf O O O O O O Hf O O O O O Hf O Hf O O Hf Hf O O Hf O O O O O O O O O Hf O O O O Hf O O Hf Hf Hf O O Hf O Hf Hf O O O O O Hf O Th O O Th O O Th O Mo Th Th O O O O O O Mo Th O O O O O O O", "tags": "10000100011111010100010000011110100100011101110110011100100100010010101011121212111122212122221111112211112121212221212212112212111122222222112211111111111111111111111111", "positions_angstrom": [[5.036, 4.29, 10.091], [2.27, 1.735, 8.372], [4.449, 5.534, 6.175], [8.019, 7.15, 5.182], [8.524, 3.012, 6.406], [1.732, 5.2, 14.38], [5.318, 6.712, 5.434], [0.569, 9.319, 8.622], [6.514, 10.289, 7.672], [2.925, 0.76, 9.527], [1.286, 7.872, 12.447], [5.742, 8.293, 9.564], [10.289, 2.13, 16.199], [0.613, 1.233, 11.5], [6.81, 8.898, 8.49], [3.51, 2.545, 14.069], [5.598, 1.404, 5.809], [8.315, 9.062, 9.127], [6.651, 0.181, 6.074], [6.735, 7.722, 7.38], [9.37, 0.597, 7.826], [0.895, 1.757, 12.991], [8.494, 4.187, 7.519], [1.124, 5.967, 8.298], [9.398, 8.479, 6.873], [2.342, 7.92, 7.151], [1.857, 1.486, 6.784], [10.262, 3.895, 10.072], [4.407, 0.963, 10.185], [0.137, 7.037, 13.245], [4.976, 2.393, 13.45], [7.057, 4.287, 8.22], [3.428, 4.887, 12.308], [2.818, 5.676, 6.081], [5.484, 4.293, 8.564], [2.715, 7.244, 13.033], [4.62, 2.615, 6.307], [8.17, 0.663, 5.637], [8.886, 5.684, 7.103], [4.646, 7.625, 10.585], [9.827, 0.149, 11.51], [3.323, 6.833, 9.918], [1.88, 10.378, 6.552], [1.377, 9.379, 13.024], [0.17, 2.398, 10.496], [1.722, 6.286, 9.857], [4.791, 5.529, 7.77], [3.033, 5.766, 13.611], [8.201, 2.051, 12.686], [1.972, 9.331, 7.786], [1.638, 6.504, 6.831], [9.341, 4.503, 11.258], [9.342, 5.691, 15.049], [4.893, 4.818, 11.6], [9.27, 1.555, 6.502], [6.573, 7.714, 5.76], [1.1, 7.443, 10.854], [0.367, 1.914, 6.226], [4.869, 4.063, 5.575], [5.548, 3.594, 12.469], [4.868, 2.918, 7.909], [9.285, 6.987, 6.221], [3.149, 9.836, 8.778], [6.063, 2.211, 14.608], [9.59, 3.572, 8.547], [6.321, 9.27, 5.288], [5.033, 0.031, 11.373], [9.541, 9.507, 8.129], [1.939, 0.603, 10.801], [3.066, 2.214, 5.987], [1.183, 4.805, 10.363], [0.346, 6.641, 5.829], [6.48, 1.258, 19.314], [8.472, 4.226, 20.658], [10.068, 0.238, 21.164], [3.056, 0.638, 23.281], [2.958, 8.291, 20.92], [8.306, 9.73, 22.802], [4.637, 9.488, 20.723], [6.554, 7.325, 24.815], [4.167, 9.555, 17.222], [3.954, 0.995, 16.553], [10.016, 5.686, 21.132], [8.412, 9.433, 20.7], [10.055, 5.886, 23.292], [3.052, 4.512, 24.766], [8.309, 3.221, 24.388], [4.786, 0.11, 19.018], [4.807, 8.473, 24.386], [1.314, 8.058, 18.972], [1.307, 7.002, 23.0], [4.804, 1.756, 22.995], [4.806, 7.004, 22.997], [3.054, 9.762, 24.749], [4.184, 4.081, 16.65], [6.441, 6.941, 19.343], [6.434, 0.364, 21.153], [6.491, 8.348, 20.75], [1.321, 5.494, 19.242], [4.653, 5.6, 18.964], [10.054, 7.324, 24.815], [3.056, 5.885, 23.292], [10.058, 8.308, 20.701], [1.186, 4.233, 20.764], [9.747, 8.718, 15.921], [10.083, 3.125, 20.544], [6.555, 5.888, 23.289], [5.814, 2.634, 16.515], [10.06, 2.071, 24.808], [1.329, 1.64, 15.96], [8.306, 8.476, 24.387], [5.82, 9.142, 16.411], [8.311, 4.48, 22.809], [1.31, 1.756, 22.99], [1.301, 9.727, 22.802], [6.633, 5.624, 20.935], [6.558, 9.768, 24.758], [3.064, 0.3, 21.214], [4.811, 9.728, 22.803], [10.06, 4.514, 24.766], [1.292, 9.677, 20.569], [3.056, 2.068, 24.815], [6.78, 1.15, 17.292], [3.048, 5.569, 21.156], [4.801, 4.478, 22.809], [4.805, 3.221, 24.39], [10.408, 3.151, 17.495], [6.556, 4.514, 24.76], [2.914, 6.863, 19.496], [9.102, 4.646, 16.816], [10.122, 6.814, 19.291], [8.059, 10.065, 13.818], [8.304, 7.005, 22.998], [10.058, 0.636, 23.282], [6.556, 2.074, 24.811], [1.306, 8.471, 24.386], [6.556, 0.639, 23.283], [3.058, 7.322, 24.818], [10.055, 9.766, 24.757], [8.307, 1.756, 22.995], [4.619, 8.119, 18.944], [2.663, 3.057, 20.084], [1.308, 3.22, 24.388], [1.306, 4.476, 22.807], [10.177, 4.604, 13.371], [7.238, 3.955, 16.711], [5.344, 6.419, 11.495], [2.537, 2.013, 18.064], [9.713, 3.22, 15.13], [4.998, 2.655, 18.589], [8.012, 9.722, 16.798], [6.674, 10.495, 11.263], [8.184, 0.401, 12.333], [0.762, 7.396, 15.603], [4.787, 3.98, 20.492], [4.368, 9.023, 11.46], [4.735, 0.846, 12.761], [4.275, 5.978, 14.71], [6.03, 6.468, 17.044], [8.219, 7.864, 18.848], [9.333, 0.886, 16.328], [4.483, 5.827, 16.561], [2.456, 0.528, 14.324], [8.56, 5.213, 18.897], [8.108, 0.026, 19.069], [3.089, 6.767, 17.138], [6.951, 2.948, 20.342], [10.28, 6.321, 17.29], [1.787, 0.234, 18.857], [2.66, 9.209, 15.848]]}, "structure_after_r2SCAN": {"cell_angstrom": [10.5, 10.5, 30.0], "elements": "O O Si O O O O O O Si Si O Si Si Si O O O Si O O O Si O O O Si Si O O Si O O O Si O Si O O Si O O O O O Si O Si O Si Si O O Si Si Si O O O O O Si O O O O Si Si O O O O Hf Hf O Hf O O Hf O Hf O O Hf Hf O Hf O Hf O O O O O O Hf O O O O O Hf O Hf O O Hf Hf O O Hf O O O O O O O O O Hf O O O O Hf O O Hf Hf Hf O O Hf O Hf Hf O O O O O Hf O Th O O Th O O Th O Mo Th Th O O O O O O Mo Th O O O O O O O", "tags": "10000100011111010100010000011110100100011101110110011100100100010010101011121212111122212122221111112211112121212221212212112212111122222222112211111111111111111111111111", "positions_angstrom": [[4.989, 4.286, 10.068], [2.27, 1.735, 8.372], [4.449, 5.534, 6.175], [8.019, 7.15, 5.182], [8.524, 3.012, 6.406], [1.376, 4.968, 14.139], [5.318, 6.712, 5.434], [0.569, 9.319, 8.622], [6.514, 10.289, 7.672], [2.902, 0.76, 9.512], [1.135, 7.806, 12.493], [5.733, 8.286, 9.562], [9.984, 2.236, 16.158], [0.536, 1.196, 11.458], [6.81, 8.898, 8.49], [3.674, 2.577, 14.275], [5.598, 1.404, 5.809], [8.312, 9.066, 9.125], [6.651, 0.181, 6.074], [6.735, 7.722, 7.38], [9.37, 0.597, 7.826], [0.85, 1.632, 12.966], [8.494, 4.187, 7.519], [1.124, 5.967, 8.298], [9.398, 8.479, 6.873], [2.342, 7.92, 7.151], [1.857, 1.486, 6.784], [10.218, 3.919, 10.049], [4.39, 0.966, 10.124], [-0.074, 7.115, 13.353], [4.949, 2.302, 13.307], [7.057, 4.287, 8.22], [3.286, 4.774, 12.169], [2.818, 5.676, 6.081], [5.484, 4.293, 8.564], [2.507, 7.065, 13.058], [4.62, 2.615, 6.307], [8.17, 0.663, 5.637], [8.886, 5.684, 7.103], [4.598, 7.611, 10.559], [9.741, 0.124, 11.434], [3.245, 6.856, 9.914], [1.88, 10.378, 6.552], [1.35, 9.333, 12.965], [0.055, 2.433, 10.573], [1.666, 6.26, 9.874], [4.791, 5.529, 7.77], [2.735, 5.517, 13.508], [8.281, 2.136, 12.612], [1.972, 9.331, 7.786], [1.638, 6.504, 6.831], [9.174, 4.644, 11.033], [8.208, 5.49, 14.657], [4.795, 4.802, 11.57], [9.27, 1.555, 6.502], [6.573, 7.714, 5.76], [0.959, 7.344, 10.897], [0.367, 1.914, 6.226], [4.869, 4.063, 5.575], [5.483, 3.569, 12.412], [4.868, 2.918, 7.909], [9.285, 6.987, 6.221], [3.149, 9.836, 8.778], [6.112, 1.893, 14.318], [9.59, 3.572, 8.547], [6.321, 9.27, 5.288], [4.929, 0.017, 11.337], [9.541, 9.507, 8.129], [1.867, 0.611, 10.739], [3.066, 2.214, 5.987], [1.155, 4.757, 10.327], [0.346, 6.641, 5.829], [6.046, 1.054, 19.007], [7.962, 4.028, 20.333], [9.529, -0.023, 20.86], [2.526, 0.385, 22.927], [2.445, 8.059, 20.476], [7.776, 9.477, 22.448], [4.162, 9.213, 20.367], [6.024, 7.072, 24.461], [4.141, 9.231, 16.858], [3.689, 0.704, 16.227], [9.498, 5.468, 20.768], [7.939, 9.176, 20.33], [9.525, 5.633, 22.938], [2.522, 4.259, 24.412], [7.779, 2.968, 24.034], [4.251, -0.134, 18.653], [4.277, 8.22, 24.032], [0.83, 7.751, 18.398], [0.777, 6.749, 22.646], [4.274, 1.504, 22.641], [4.276, 6.751, 22.643], [2.524, 9.509, 24.395], [3.714, 3.751, 16.573], [6.091, 6.669, 19.001], [5.872, 0.114, 20.791], [6.009, 8.097, 20.417], [0.809, 5.278, 18.88], [4.204, 5.362, 18.632], [9.524, 7.071, 24.461], [2.526, 5.632, 22.938], [9.636, 8.06, 20.318], [0.651, 4.011, 20.398], [9.844, 8.897, 15.89], [9.547, 2.907, 20.282], [6.025, 5.635, 22.935], [5.246, 2.292, 16.089], [9.53, 1.818, 24.455], [1.046, 1.696, 16.035], [7.776, 8.223, 24.033], [5.751, 8.889, 15.965], [7.781, 4.227, 22.455], [0.78, 1.503, 22.636], [0.771, 9.474, 22.448], [6.102, 5.375, 20.665], [6.028, 9.515, 24.404], [2.576, 0.089, 20.796], [4.281, 9.476, 22.449], [9.53, 4.261, 24.412], [0.735, 9.402, 20.254], [2.526, 1.815, 24.461], [6.279, 0.894, 16.996], [2.539, 5.356, 20.792], [4.271, 4.225, 22.456], [4.275, 2.968, 24.036], [9.654, 3.201, 17.442], [6.026, 4.262, 24.406], [2.421, 6.609, 19.086], [8.357, 4.547, 16.443], [9.614, 6.579, 18.889], [8.072, 10.125, 13.784], [7.774, 6.752, 22.644], [9.528, 0.384, 22.928], [6.026, 1.821, 24.457], [0.776, 8.218, 24.033], [6.026, 0.386, 22.93], [2.528, 7.069, 24.464], [9.525, 9.513, 24.403], [7.777, 1.503, 22.642], [4.224, 7.883, 18.557], [2.184, 2.852, 19.846], [0.778, 2.967, 24.034], [0.776, 4.223, 22.453], [9.634, 4.802, 13.259], [6.512, 3.742, 16.466], [5.25, 6.398, 11.487], [2.321, 1.415, 18.127], [9.54, 3.324, 15.008], [4.495, 2.352, 18.437], [7.864, 9.711, 16.467], [6.572, 10.574, 11.33], [8.139, 0.478, 12.305], [0.722, 7.403, 15.75], [4.313, 3.774, 20.213], [4.309, 9.002, 11.42], [4.402, 0.845, 12.644], [3.969, 5.614, 14.628], [5.699, 6.276, 16.852], [7.794, 7.76, 18.58], [8.974, 1.005, 16.086], [4.174, 5.447, 16.471], [2.216, 0.545, 14.329], [7.847, 5.165, 18.615], [7.696, -0.118, 18.778], [2.691, 6.405, 16.86], [6.483, 2.717, 20.043], [9.639, 6.154, 16.874], [0.902, -0.043, 18.624], [2.489, 8.988, 15.72]]}, "run_times": ["melt and quench of 2 cells with the learned potential PET-MAD, 64 runs (170 atoms): 2,316 to 6,025 s each on 4 vCPUs (AMD EPYC, Intel Xeon).", "r²SCAN relaxation, 127 runs (170 atoms): 137 to 1,621 s each on 16 vCPUs (AMD EPYC, Intel Xeon).", "HSE06 single point, 4 runs (170 atoms): 528 to 2,302 s each on 16 vCPUs (AMD EPYC, Intel Xeon)."]}